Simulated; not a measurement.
{"formula": "BaAg2SnF8", "space_group": "P2/m", "property": "electric field gradients and quadrupole couplings", "method": {"name": "r²SCAN", "program": "dft", "known_error": "In our tests on 74 crystals, 83 quadrupole couplings of various elements lay typically 10% from the measured ones, and within 25% four times in five, though small ones can be far off."}, "notes": ["The gradients are for atoms at rest. Vzz is the tensor's principal value of largest size. A coupling is the size of eQVzz/h, for the isotope's tabulated quadrupole moment Q (Stone, IAEA, INDC(NDS)-0833, 2021). A site's number counts its element's sites in the structure's order.", "Spin–orbit coupling is left out, which can move the gradients at and beside Sn. In our tests it moved some heavy elements' by next to nothing, and Bi's in Bi₂Se₃ by over half.", "The remaining notes are on the crystal's structure and ground state.", "r²SCAN puts Cu's and Ag's filled d levels too high, so such a compound's gap is typically 1 to 2 eV too narrow, and can close."], "values": {"sites": {"Ag": {"Vzz_1e21_V_per_m2": 10.6, "asymmetry": 0.21}, "Ba": {"Vzz_1e21_V_per_m2": -15.3, "asymmetry": 0.52, "Vzz_axis": "at 37° to its shortest bond (to F)", "isotope": "137Ba", "quadrupole_coupling_size_MHz": 87.3, "highest_NQR_line_MHz": 45.6}, "Sn": {"Vzz_1e21_V_per_m2": 8.48, "asymmetry": 0.22}, "F1": {"Vzz_1e21_V_per_m2": 3.24, "asymmetry": 0.28}, "F2": {"Vzz_1e21_V_per_m2": 11.0, "asymmetry": 0.25}, "F3": {"Vzz_1e21_V_per_m2": 10.8, "asymmetry": 0.13}}}, "structure": {"cell": {"a": 4.48, "b": 7.812, "c": 5.542, "beta": 97.31}, "sites": [["Ag", "2i", 0, 0.2487, 0], ["Ba", "1g", 0.5, 0, 0.5], ["Sn", "1h", 0.5, 0.5, 0.5], ["F", "2m", 0.0308, 0, 0.7558], ["F", "2n", 0.1166, 0.5, 0.2816], ["F", "4o", 0.3897, 0.3091, 0.7092]], "relaxed_in": "r²SCAN", "starting_structure": "a calculated one from the Alexandria database"}, "ground_state": {"method": "r²SCAN", "program": "dft", "energy_above_hull_meV_per_atom": 73, "magnetic_order": "none"}, "run_times": {"this_property": ["r²SCAN single point with electric field gradients (12 atoms, 216 k-points): 31 s on 4 vCPUs (AMD EPYC)."]}}